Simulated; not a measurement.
{"formula": "SiO2", "space_group": "C2/m", "property": "large polarons", "method": {"name": "r²SCAN, by Fröhlich's model and Feynman's solution of it, from the band masses, the Born charges and the vibrations at Γ", "program": "dft", "known_error": "In our tests on six simple semiconductors and halides, the electrons' coupling lay within 20% of the value that follows from measurements in five (listed by Devreese, arXiv:cond-mat/0004497) and was half of it in CuCl (whose measured phonon we took from memory), and holes, edges of d or f bands and compounds of Pb, Bi or Po weren't tested."}, "notes": ["Masses are in electron masses, at the polar phonons' energy from each band edge, and α is the Fröhlich coupling. The model leaves out short-range forces, which can trap a carrier whatever its α.", "Here k is in the reciprocal vectors of the cell that is given.", "The remaining notes are on the crystal's structure and ground state.", "The gap in r²SCAN is typically 20 to 30% too narrow, by our tests."], "caution": "Some of these results are doubtful; see the notes after them.", "structure": {"cell": {"a": 9.624, "b": 30.754, "c": 7.356, "beta": 91.68}, "sites": [["Si", "4g", 0, 0.0808, 0], ["Si", "8j", 0.0089, 0.2294, 0.2857], ["Si", "8j", 0.1208, 0.0496, 0.3689], ["Si", "8j", 0.1602, 0.378, 0.5269], ["Si", "8j", 0.1898, 0.1525, 0.8323], ["Si", "8j", 0.1967, 0.3014, 0.8208], ["O", "4h", 0, 0.0666, 0.5], ["O", "4h", 0, 0.2384, 0.5], ["O", "4h", 0, 0.3921, 0.5], ["O", "4i", 0.1624, 0, 0.419], ["O", "8j", 0.0643, 0.0507, 0.1605], ["O", "8j", 0.0635, 0.1835, 0.7638], ["O", "8j", 0.0654, 0.2691, 0.8203], ["O", "8j", 0.1241, 0.1101, 0.9241], ["O", "8j", 0.1684, 0.2272, 0.2272], ["O", "8j", 0.174, 0.339, 0.6715], ["O", "8j", 0.2127, 0.3225, 0.0204], ["O", "8j", 0.2178, 0.3617, 0.3354], ["O", "8j", 0.2458, 0.4196, 0.6018]], "relaxed_in": "r²SCAN", "starting_structure": "a calculated one from the Materials Project"}, "values": {"electron_frohlich_coupling": null, "electron_polaron_binding_meV": null, "electron_polaron_mass_m_e": null, "hole_frohlich_coupling": null, "hole_polaron_binding_meV": null, "hole_polaron_mass_m_e": null, "mean_longitudinal_polar_phonon_meV": null}, "ground_state": {"method": "r²SCAN", "program": "dft", "energy_above_hull_meV_per_atom": 15, "magnetic_order": "none"}, "notes_on_the_results": {"notes": ["A vibration at Γ is imaginary, at 34i cm⁻¹, so the crystal would distort. That vibration's kinetic energy is 84% O and 16% Si.", "ε∞ is 2.02. What follows is for the undistorted crystal, and leaves out any vibration that stays imaginary with the long wave's own field. By the others, 1/ε∞ − 1/ε₀, as a mean over directions, is 0.213. The longitudinal polar modes that screen most lie between 59 and 158 meV. Of all this, only ε∞ counts as a value.", "Electrons, at Γ: the conductivity mass is 0.61, and α uses ⟨√m⟩² = 0.61. Summed over the polar modes, α is 2.01, and with a mean phonon of 100 meV the length √(ħ/2mω) is 7.9 Å. The polaron is bound by 206 meV, and its mass is 0.90. None of these numbers for the electrons counts as a value, since the crystal would distort.", "Holes, at a point near k = (0.33, 0, −0.5): the conductivity mass is 4.6, and α uses ⟨√m⟩² = 11. Summed over the polar modes, α is 8.57, and with a mean phonon of 100 meV the length √(ħ/2mω) is 1.8 Å. The polaron is bound by 1070 meV, and its mass is 150. By direction and band, the masses run from about 3.9 to 30 or more, so one mass stands for them only roughly. The polaron's binding and mass are unsure, since so strongly coupled a carrier may well trap itself and hop, which a large polaron's model doesn't describe. Another valley at Γ, 0.06 eV further from the gap, is left out. None of these numbers for the holes counts as a value, since the crystal would distort, and since their band is so far from a parabola that the fitted conductivity mass may be far too light.", "The remaining notes are on the crystal's structure and ground state.", "The crystal lies 15 meV per atom above another structure of this formula, a measured one (COD 9005017) in space group P3_221."]}, "run_times": {"this_property": ["r²SCAN DFPT Γ-point phonons, permittivity and Born charges with their ground state (66 atoms, 10 k-points, further k-points of its own for the field's response): 13 min on 16 vCPUs (Intel Xeon).", "r²SCAN single point with band energies, 5 runs (66 atoms, 10 k-points): from 8 s (bands at 1 k-point) to 3.7 min (bands at 197 k-points) on 16 vCPUs (Intel Xeon), summing to 6.7 min.", "Together these used 5.3 vCPU-hours."]}}